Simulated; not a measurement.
{"formula": "ThOSe", "space_group": "P4/nmm", "property": "point defect", "of": {"defect": "O on Se's site"}, "method": {"name": "r²SCAN supercell at one k-point, searched from several starting structures in PBEsol, corrected for its size, and set against HSE06's band edges", "program": "VASP 6.6.1, with our DFT code for the band edges and the permittivity, and pydefect 0.10.1 for the correction"}, "notes": ["Charges from +2 to −2 were calculated, in a supercell of 48 atoms whose images lie 10.7 Å apart. There, at one mean-value k-point, away from Γ, VASP relaxed 15 defect structures with PBEsol, and then, with r²SCAN, the best at each charge that the defect held. A relaxation stops, often at its first step in the second functional, once it is predicted to gain under 4 meV more in the first or 8 meV in the second, and that gain is counted. One that runs out of steps may have up to 50 meV left. The size correction (after Kumagai and Oba) uses a static permittivity of 22 to 26 by axis.", "O₂ is taken as no richer than at 1000 K and 1 bar, and all else is at 0 K.", "An electron that might trap itself beside it wasn't sought. Only the nearest neighbours are listed, so longer bonds may be left out.", "The remaining notes are on the crystal's structure and ground state.", "The gap in r²SCAN is typically 20 to 30% too narrow, by our tests.", "With spin–orbit coupling a gap in r²SCAN is usually too narrow, so it needn't be nearer the real one than the gap without."], "caution": "Some of these results are doubtful; see the notes after them.", "values": {"host_band_gap_eV": 1.61, "stable_charges": [0], "transition_levels": [], "formation_energy_with_fermi_level_at_valence_band_top_eV": {"0": 1.75}, "formation_energy_with_fermi_level_in_mid_gap_eV": 1.75, "growth_for_these_energies": {"favours_the_defect": "most", "chemical_potentials_from_elements_at_0_K_eV": {"O": -2.91, "Se": 0.0}, "in_equilibrium_with": ["solid ThO₂ from the Materials Project"]}, "opposite_growth": {"chemical_potentials_from_elements_at_0_K_eV": {"O": -3.82, "Se": -0.24}, "in_equilibrium_with": ["solid ThSe₂ (structure by analogy)"], "adds_to_formation_energy_eV": 0.67}}, "structure": {"origin_choice": 2, "cell": {"a": 4.038, "c": 7.071}, "sites": [["Th", "2c", 0.25, 0.25, 0.1876], ["O", "2a", 0.75, 0.25, 0], ["Se", "2c", 0.25, 0.25, 0.6384]], "relaxed_in": "r²SCAN", "starting_structure": "a measured one from the Crystallography Open Database"}, "ground_state": {"method": "r²SCAN", "program": "our DFT code", "energy_above_hull_meV_per_atom": 0, "magnetic_order": "none"}, "notes_on_the_results": {"notes": ["Aligned by the mean electrostatic potential, HSE06's valence-band top lies 0.28 eV below r²SCAN's, and its conduction-band bottom 0.09 eV above r²SCAN's, whose gap is 1.24 eV with the supercell's settings. These values leave out spin–orbit coupling, which narrows the ground state's gap by 0.20 eV. Unless it is said below, a deep level stays put while those edges move, so its depth changes by that edge's shift.", "The defect is neutral at every Fermi level, with no level in the gap.", "At a charge of 0, it has 2 Th at 2.27 Å, 4 O at 2.56 to 3.36 Å and 2 Se at 3.42 Å, where Se had 5 Th at 3.11 to 3.19 Å, 4 O at 3.26 Å and 4 Se at 3.46 Å (of which 3 Th are now 3.56 to 3.90 Å away and 2 Se are now 4.11 Å away), and lies 0.9 Å off the site.", "Much of the conduction-band bottom lies on Th, whose 5f levels r²SCAN misplaces, so the defect's levels are less sure than usual."], "on_the_method": {"known_error": "This sort of defect wasn't checked systematically, but donors' levels deeper than 0.1 eV were 0.4 eV from measured ones on average, and anion vacancies' 0.6 eV; formation energies were 0.5 eV off for Schottky and Frenkel pairs, nearly all in halides, and a like calculation of neutral oxygen vacancies was 0.8 eV off."}}, "run_times": {"this_property": ["Our DFT code, r²SCAN single point (6 atoms, 72 k-points): 6 s on 4 vCPUs (AMD EPYC).", "Our DFT code, HSE06 single point (6 atoms, 128 k-points): 35 s on 16 vCPUs (AMD EPYC).", "Our DFT code, r²SCAN single point with band energies (6 atoms, 144 k-points, bands at 4 k-points): 7 s on 4 vCPUs (AMD EPYC).", "Our DFT code, r²SCAN DFPT Γ-point phonons, permittivity and Born charges with their ground state (6 atoms, 192 k-points, further k-points of its own for the field's response): 34 s on 16 vCPUs (AMD EPYC).", "pydefect, finite-size charge corrections, 12 runs: 2 to 3 s each on 4 vCPUs (AMD EPYC), summing to 28 s.", "Its runs, timed or not, include those on the perfect crystal, and any on an element, but not those behind its hull of competing phases."]}}